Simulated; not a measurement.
{"formula": "BaMgAu4In2", "space_group": "R-3m", "property": "orbital make-up of the electronic states", "method": {"name": "r²SCAN, with Löwdin's projections of the states", "program": "our DFT code", "known_error": "In our tests on 61 crystals, our DFT code and VASP agreed within 0.05 eV on a centre and 1 point on a share nine times in ten, but another choice of orbitals often changes a share by 10 to 60% of itself, and typically moves a centre by 0.1 eV, or by 0.3 for an early metal's d and 0.7 for a metal's p."}, "notes": ["Our DFT code projects the states on free atoms' orbitals, made orthogonal by Löwdin's method, and our own script averages over energy, so counts and shares are approximate.", "A shell's centre is the mean energy of the middle 80% of its filled states, over all its element's atoms, and its marks are the means around their 10% and 90% points. Its count includes its share of the bonds, so a formally empty shell has one too.", "Energies are from the Fermi level, and states are counted down to −12 eV, or −17 for Ba 5p, In 5s and In 5p. A shell may have gaps between its marks, so its centre is a mean and needn't be a level. Weight in a distant band can pull a mark far out, and the centre too.", "Densities of states are of both spins, and are converged to about 5%, except beside narrow peaks and in dips. Those at the Fermi level are averaged over about 0.1 eV, so beside a steep edge they take in its tail.", "The rest of the states lies in shells that aren't named, such as most elements' outer s, or in no orbital, as between the atoms. Most metals' empty p shells aren't projected on, so their neighbours' counts and shares take in part of that weight.", "The empty d shell of Ba is projected on for the shares, and not for the counts.", "The d shell of Ba is wide enough to take in part of the neighbours' states, so its weight at the Fermi level can be too high.", "These states are calculated without spin–orbit coupling, which would split Au 5d, Ba 5p and In 5p."], "values": {"filled_shells": {"Ba 5p": {"electrons_per_atom": 6.0, "centre_eV": -13.66, "lower_mark_eV": -13.8, "upper_mark_eV": -13.4}, "Au 5d": {"electrons_per_atom": 9.7, "centre_eV": -4.71, "lower_mark_eV": -5.8, "upper_mark_eV": -3.6}, "In 5s": {"electrons_per_atom": 1.5, "centre_eV": -5.54, "lower_mark_eV": -8.2, "upper_mark_eV": -1.2}, "In 5p": {"electrons_per_atom": 2.6, "centre_eV": -3.11, "lower_mark_eV": -6.6, "upper_mark_eV": -0.3}}, "states_at_the_fermi_level_per_eV_per_atom": 0.44, "mean_states_per_eV_per_atom_in_ranges_from_the_fermi_level": {"−1.5 to 0 eV": 0.35, "−0.3 to 0 eV": 0.41, "0 to 0.3 eV": 0.36, "0 to 1.5 eV": 0.35}, "shares_at_the_fermi_level_percent": {"In 5p": 41, "Ba 5d": 18, "Au 5d": 10, "In 5s": 7, "the rest": 24}, "states_at_the_fermi_level_per_eV_per_atom_of_its_element": {"Ba 5d": 0.65, "Au 5d": 0.088, "In 5s": 0.12, "In 5p": 0.72}}, "structure": {"cell": {"a": 4.687, "c": 29.342}, "sites": [["Ba", "3a", 0, 0, 0], ["Mg", "3b", 0, 0, 0.5], ["Au", "6c", 0, 0, 0.1407], ["Au", "6c", 0, 0, 0.4043], ["In", "6c", 0, 0, 0.2393]], "relaxed_in": "r²SCAN", "starting_structure": "a calculated one from the Alexandria database"}, "ground_state": {"method": "r²SCAN", "program": "our DFT code", "energy_above_hull_meV_per_atom": 61, "magnetic_order": "none"}, "notes_on_the_results": {"notes": ["Within 1.5 eV of the Fermi level the density of states, per eV and atom and averaged over about 0.1 eV, is highest (0.44) at the Fermi level. Within 1.5 eV of the Fermi level it is lowest (0.28) at −1.25 eV."]}, "run_times": {"this_property": ["Our DFT code, r²SCAN single point with density of states, 2 runs (8 atoms, 9×9×9 k-mesh, 16×16×16 k-mesh for the density of states): 31 to 40 s each on 16 vCPUs (AMD EPYC).", "Of these, the runs added for the analysis of the shells (methods run: r²SCAN) used 11 vCPU-minutes.", "Of these, the runs added for the analysis of the Fermi level (methods run: r²SCAN) used 8.3 vCPU-minutes.", "A calculation may also rest on runs that weren't added for it."]}}